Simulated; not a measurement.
{"formula": "Cd2SnGeP4", "space_group": "I-4", "property": "vacancy", "of": {"defect": "P vacancy", "charge": 0}, "method": {"name": "r²SCAN supercell, relaxed in a fixed cell", "program": "dft", "known_error": "In 25 pure metals the vacancy's energy was 0.3 eV from the measured one on average and up to 1.1 eV off, and five vacancies other than O's in compounds with a gap were 0.2 to 1.1 eV too low; no alloy or metallic compound was checked, and of magnetic compounds only two oxides, whose O vacancies were 0.3 and 0.9 eV too high."}, "notes": ["It is in a supercell of 64 atoms that repeats every 11.7 Å.", "In the compound the chemical potential of P is at most its element's, and wherever it is lower, the vacancy costs less by as much.", "Only the neutral defect was calculated, though in a crystal with a gap a charged one may cost less.", "The values leave out spin–orbit coupling."], "structure": {"cell": {"a": 5.845, "c": 11.227}, "sites": [["Cd", "2a", 0, 0, 0], ["Cd", "2c", 0, 0.5, 0.25], ["Sn", "2b", 0, 0, 0.5], ["Ge", "2d", 0, 0.5, 0.75], ["P", "8g", 0.2293, 0.2649, 0.6309]], "relaxed_in": "r²SCAN", "starting_structure": "a calculated one from the Open Quantum Materials Database"}, "values": {"formation_energy_with_its_atom_put_in_its_element_eV": 1.88, "the_same_with_no_atom_moved_eV": 2.38, "element_as": "black P (space group Cmce; measured enthalpies usually start from red P or else from white P, which lies higher)", "change_of_net_moment_muB": 1.0}, "ground_state": {"method": "r²SCAN", "program": "dft", "energy_above_hull_meV_per_atom": 4, "magnetic_order": "none"}, "notes_on_the_results": {"notes": ["Relaxing moves the nearest atoms: 1 Ge by 0.16 Å inwards; 1 Sn by 0.44 Å inwards; 2 Cd by 0.29 Å outwards on average.", "The crystal's gap in r²SCAN is 1.01 eV, and the vacancy leaves 1.0 empty states in it, about 0.6 eV above the valence band (from 0.1 to 0.8 eV in this cell). Its filled levels lie up to about 0.2 eV above the valence band, so any electrons that it frees lie there or lower.", "A learned potential (PET-OMat) gave DFT its first guess, and found no other low minimum by pushing the atoms around this vacancy. From the undistorted crystal, DFT reached the same energy.", "The remaining notes are on the crystal's structure and ground state.", "At its size, the gap in r²SCAN is typically 20 to 40% too narrow, by our tests, and can be under half the real one."]}, "run_times": {"this_property": ["The learned potential PET-OMat, relaxations of a supercell with a vacancy (63 atoms, 1 defect position): 24 s on 16 vCPUs (Intel Xeon).", "r²SCAN relaxation in a fixed cell, 5 runs (9 k-points): from 44 s (64 atoms, 4 steps) to 80 s (63 atoms, spin-polarised, 4 steps) on 16 vCPUs (AMD EPYC), summing to 5.4 min.", "r²SCAN single point, 6 runs (63 atoms, spin-polarised): from 39 s (9 k-points) to 86 s (16 k-points) on 16 vCPUs (AMD EPYC), summing to 5.8 min.", "r²SCAN single point, 2 runs (8 atoms): 9 s (72 k-points) and 10 s (128 k-points) on 4 vCPUs.", "Together these used 3.1 vCPU-hours.", "Its runs, timed or not, include those on the perfect crystal, but not any shared ones behind its element's energy."]}}